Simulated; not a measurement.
{"formula": "C14H14MnN4O4", "space_group": "Iba2", "property": "altermagnetism and spin splitting", "method": {"name": "r²SCAN+rVV10", "program": "dft", "known_error": "Its classing of a given order agreed with a second analysis for all 137 antiferromagnets in our tests, and r²SCAN overstated the largest splitting by 40% in the one metal that we set against photoemission (Yang et al., arXiv:2405.12575)."}, "notes": ["These values belong to the calculated collinear order, which may well not be the real one, and another order would have others.", "The remaining notes are on the crystal's structure and ground state.", "Without a U, the gap in r²SCAN+rVV10 of a compound with moments on an open d shell can be several times too narrow.", "r²SCAN+rVV10 can choose the wrong magnetic order, or give one to a crystal that really has none."], "structure": {"cell": {"a": 11.897, "b": 17.452, "c": 6.619}, "sites": [["Mn", "4a", 0, 0, -0.0039], ["C", "8c", 0.0407, 0.2778, 0.0338], ["C", "8c", 0.0566, 0.356, 0.032], ["C", "8c", 0.0961, 0.1465, 0.1162], ["C", "8c", 0.1214, 0.2285, 0.1164], ["C", "8c", 0.1543, 0.3883, 0.1158], ["C", "8c", 0.2206, 0.2601, 0.1937], ["C", "8c", 0.2371, 0.3386, 0.1936], ["O", "8c", 0.0199, 0.1196, 0.0045], ["O", "8c", 0.119, 0.0244, 0.2509], ["N", "8c", 0.1552, 0.0991, 0.2339], ["N", "8c", 0.1675, 0.4663, 0.1271], ["H", "8c", 0.0357, 0.2534, 0.4726], ["H", "8c", -0.0073, 0.3932, 0.9683], ["H", "8c", 0.1294, 0.503, 0.5173], ["H", "8c", 0.1974, 0.1194, 0.3558], ["H", "8c", 0.1848, 0.1375, 0.7507], ["H", "8c", 0.2127, 0.2765, 0.7501], ["H", "8c", 0.2461, 0.4853, 0.1645]], "relaxed_in": "r²SCAN+rVV10", "starting_structure": "a measured one from the Crystallography Open Database"}, "values": {"is_altermagnet": true, "largest_spin_moment_within_a_sphere_μB": 4.13, "wave_type": "d", "mean_splitting_in_the_top_1_eV_of_filled_states_eV": 0.003, "mean_splitting_in_the_bottom_1_eV_of_empty_states_eV": 0.005, "largest_splitting_in_those_filled_states_eV": 0.017, "is_clearly_below_other_sorts_of_order": false, "best_other_order_less_best_altermagnet_meV_per_magnetic_atom": 0.0}, "ground_state": {"method": "r²SCAN+rVV10", "program": "dft", "energy_above_hull_meV_per_atom": 244, "magnetic_order": "antiferromagnetic"}, "notes_on_the_results": {"notes": ["In the calculated order, spins are opposed in all of the Mn–Mn pairs at 3.31 Å. The real crystal's pattern can be another.", "It is an altermagnet, of d-wave type. No translation or inversion takes one spin's atoms to the other's, but a glide reflection does. So the two spins' bands are split, with a sign that changes across two surfaces through Γ. Of the orders that were searched, the best that isn't an altermagnet lies within 0.5 meV per Mn of it, which is too close to rank. That compares the best order of each sort on the structure and k-points of the search's rougher runs, and so leaves out what each gains by relaxing. The two oppose about the same shares of the near pairs of spins, so a list of orders by those shares may show them as one. An order that alternates from cell to cell is no altermagnet. For each of the 4 distinct ways to double the cell, the one that is most like this order was also run, with no atom moved from this order's own relaxed structure. The lowest of those, which alternates across the (110) planes, lies within 0.5 meV per Mn of it, which is too close to rank. The energy that is given for the best other order counts the lowest of the doubled cells too.", "The splittings leave out spin–orbit coupling, and are between each band and the same band of the other spin at its k-point. A mean splitting is over a mesh of 251 k-points that is skewed to keep off the planes where symmetry allows no splitting. The largest splitting found in the top 1 eV of the filled states is 0.017 eV, between −0.29 and −0.27 eV from the valence top, at the zone-boundary point k = (0.5, 0.5, 0). Bands are paired in order of energy, which understates a splitting where they cross. Here k is in the reciprocal axes of the conventional cell.", "The remaining notes are on the crystal's structure and ground state.", "Its volume ends 6% smaller than in the measured structure from which it began. The calculation leaves out thermal and zero-point expansion."]}, "run_times": {"this_property": ["r²SCAN+rVV10 single point with band energies (74 atoms, 72 k-points, bands at 125 k-points, spin-polarised): 2.3 min on 16 vCPUs (AMD EPYC).", "r²SCAN+rVV10 single point, 5 runs (spin-polarised): from 42 s (74 atoms, 72 k-points) to 83 s (148 atoms, 36 k-points) on 16 vCPUs (AMD EPYC), summing to 5.2 min.", "Together these used 2.0 vCPU-hours."]}}